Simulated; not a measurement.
{"formula": "ScAg7Zn5", "space_group": "Imm2", "property": "orbital make-up of the electronic states", "method": {"name": "r²SCAN, with Löwdin's projections of the states", "program": "our DFT code", "known_error": "In our tests on 61 crystals, our DFT code and VASP agreed within 0.05 eV on a centre and 1 point on a share nine times in ten, but another choice of orbitals often changes a share by 10 to 60% of itself, and typically moves a centre by 0.1 eV, or by 0.3 for an early metal's d and 0.7 for a metal's p."}, "notes": ["Our DFT code projects the states on free atoms' orbitals, made orthogonal by Löwdin's method, and our own script averages over energy, so counts and shares are approximate.", "A shell's centre is the mean energy of the middle 80% of its filled states, over all its element's atoms, and its marks are the means around their 10% and 90% points. Its count includes its share of the bonds, so a formally empty shell has one too.", "In our tests against measurement (in arXiv:1505.05245 and arXiv:2007.11150), r²SCAN put the d states of Zn and Cd 1.6 to 3.2 eV too high.", "Energies are from the Fermi level, and states are counted down to −12 eV, or −17 for Sc 3d and Zn 3d. A shell may have gaps between its marks, so its centre is a mean and needn't be a level. Weight in a distant band can pull a mark far out, and the centre too.", "Densities of states are of both spins, and are converged to about 5%, except beside narrow peaks and in dips. Those at the Fermi level are averaged over about 0.1 eV, so beside a steep edge they take in its tail.", "The d shell of Sc is wide enough to take in part of the neighbours' states, so its weight in the filled states and at the Fermi level can be too high."], "caution": "Some of these results are doubtful; see the notes after them.", "structure": {"cell": {"a": 5.094, "b": 9.137, "c": 9.222}, "sites": [["Sc", "2a", 0, 0, 0], ["Ag", "2a", 0, 0, 0.3449], ["Ag", "2a", 0, 0, 0.6499], ["Ag", "2b", 0, 0.5, 0.2843], ["Ag", "4d", 0, 0.2996, 0.5088], ["Ag", "4d", 0, 0.3457, 0.0031], ["Zn", "2b", 0, 0.5, 0.7245], ["Zn", "8e", 0.2493, 0.2515, 0.7563]], "relaxed_in": "r²SCAN", "starting_structure": "a calculated one from the Alexandria database"}, "values": {"filled_shells": {"Sc 3d": {"electrons_per_atom": 1.9, "centre_eV": -1.65, "lower_mark_eV": -5.8, "upper_mark_eV": -0.1}, "Ag 4d": {"electrons_per_atom": 9.9, "centre_eV": -5.13, "lower_mark_eV": -6.4, "upper_mark_eV": -4.0}, "Zn 3d": {"electrons_per_atom": 10.0, "centre_eV": -7.73, "lower_mark_eV": -8.2, "upper_mark_eV": -6.9}}, "states_at_the_fermi_level_per_eV_per_atom": 0.4, "mean_states_per_eV_per_atom_in_ranges_from_the_fermi_level": {"−1.5 to 0 eV": 0.32, "−0.3 to 0 eV": 0.4, "0 to 0.3 eV": 0.4, "0 to 1.5 eV": 0.42}, "shares_at_the_fermi_level_percent": {"Sc 3d": 31, "Ag 4d": 6, "Zn 3d": 1, "the rest": 62}, "states_at_the_fermi_level_per_eV_per_atom_of_its_element": {"Sc 3d": 1.59, "Ag 4d": 0.046, "Zn 3d": 0.007}}, "ground_state": {"method": "r²SCAN", "program": "our DFT code", "energy_above_hull_meV_per_atom": 27, "magnetic_order": "none"}, "notes_on_the_results": {"notes": ["Within 1.5 eV of the Fermi level the density of states, per eV and atom and averaged over about 0.1 eV, is highest (0.69) at the upper end of that range. Within 1.5 eV of the Fermi level it is lowest (0.24) at +1.15 eV.", "The rest of the states lies in shells that aren't named, such as most elements' outer s, or in no orbital, as between the atoms. At the Fermi level it is so large that the named shells are a poor description. Most metals' empty p shells aren't projected on, so their neighbours' counts and shares take in part of that weight."]}, "run_times": {"this_property": ["Our DFT code, r²SCAN single point with density of states (13 atoms, 8×8×8 k-mesh, 15×15×15 k-mesh for the density of states): 2.4 min on 16 vCPUs (AMD EPYC)."]}}